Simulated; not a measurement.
{"formula": "P2TeS8", "space_group": "C2/m", "property": "effective masses", "method": {"name": "r²SCAN+rVV10 without spin–orbit coupling or phonons, as the bare bands' conductivity masses, averaged over each edge's carriers at 300 K", "program": "The DFT code and BoltzTraP2 26.3.1", "known_error": "In our tests against HSE06 with spin–orbit coupling, r²SCAN's mean masses were 8% off for the electrons of 12 semiconductors and 13% off for the holes of nine, which were mostly too light."}, "notes": ["A carrier's mass is the harmonic mean over directions.", "The distance to the next band is the least at one k-point, among the states within 0.1 eV of the edge.", "Spin–orbit coupling on its heavy atoms can change the masses markedly.", "Coordinates of k are in the reciprocal axes of the conventional cell.", "The remaining notes are on the crystal's structure and ground state.", "Without spin–orbit coupling, a narrow gap in r²SCAN+rVV10 of a compound of Sb, Te, Hg or Tl can be too wide as well as too narrow."], "values": {"electron_mass_mₑ": 0.21, "electron_masses_by_direction_mₑ": {"at 26° from [101]": 0.073, "along [10−1]": 3.3, "along b": 19}, "electron_mass_within_layers_mₑ": 0.14, "electron_density_of_states_mass_mₑ": 1.5, "effective_density_of_conduction_states_at_300_K_per_cm3": 4.4e+19, "conduction_bottom_at": "zone-boundary point k = (1, 0, −0.5)", "distance_to_the_next_conduction_band_eV": 0.44, "hole_mass_mₑ": 2.7, "hole_masses_by_direction_mₑ": {"at 2° from c": 1.4, "at 2° from the normal to the bc plane": 4.1, "along b": 9.1}, "hole_mass_within_layers_mₑ": 2.0, "hole_density_of_states_mass_mₑ": 4.5, "effective_density_of_valence_states_at_300_K_per_cm3": 2.4e+20, "valence_top_at": "zone-boundary point k = (0, 0, 0.5)", "distance_to_the_next_valence_band_eV": 0.23}, "structure": {"cell": {"a": 9.476, "b": 10.61, "c": 6.065, "beta": 108.35}, "sites": [["P", "4i", 0.2344, 0, 0.6961], ["Te", "2a", 0, 0, 0], ["S", "4i", 0.2465, 0, 0.3669], ["S", "4i", 0.4704, 0, 0.8163], ["S", "8j", 0.1445, 0.1547, 0.7939]], "relaxed_in": "r²SCAN+rVV10", "starting_structure": "a calculated one from the Alexandria database"}, "ground_state": {"method": "r²SCAN+rVV10", "program": "dft", "energy_above_hull_meV_per_atom": 87, "magnetic_order": "none"}, "notes_on_the_results": {"notes": ["The valence band comes within 0.02 eV of its top at the zone-boundary point k = (1, 0, −0.5) too."]}, "run_times": {"this_property": ["r²SCAN+rVV10 single point with band energies, 6 runs (11 atoms, 36 k-points): from 8 s (bands at 63 k-points) to 19 s (bands at 320 k-points) on 16 vCPUs (AMD EPYC), summing to 79 s.", "BoltzTraP2, band interpolation and Boltzmann transport (11 atoms, 3 bands, 757 irreducible k-points): 33 s on 4 vCPUs (AMD EPYC).", "Together these used 23 vCPU-minutes."]}}